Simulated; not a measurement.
{"formula": "TaNb4Sn", "space_group": "C2/m", "property": "Bader charges", "method": {"name": "r²SCAN, with Bader's analysis of the density", "program": "our DFT code", "known_error": "In our tests on over 100 crystals, our DFT code's and VASP's mean charges of an element differed by 0.01 e in the median, and by about 0.3 e at most, in perchlorates, where our DFT code's match a calculation with all the electrons."}, "notes": ["Sites are numbered by element in the order of the structure's list, and are given only where an element's atoms differ by 0.05 e or more.", "A Bader charge is not an oxidation state: in a salt it's usually smaller, and in an alloy it also counts how the atoms share the space.", "Our own script averages the atoms' charges, and gives any maximum of the density on a bond between two like atoms of a non-metal or metalloid to those atoms.", "Electrons between the atoms, as in an electride, count as an atom's unless the density has a maximum there.", "The values leave out spin–orbit coupling."], "structure": {"cell": {"a": 10.142, "b": 3.467, "c": 6.654, "beta": 106.94}, "sites": [["Ta", "2a", 0, 0, 0], ["Nb", "4i", 0.3234, 0, 0.677], ["Nb", "4i", 0.3356, 0, 0.164], ["Sn", "2c", 0, 0, 0.5]], "relaxed_in": "r²SCAN", "starting_structure": "a calculated one from the Alexandria database"}, "values": {"mean_charges_e": {"Ta": 0.05, "Nb": 0.19, "Sn": -0.8}, "charges_of_unlike_sites_e": {"Nb1": 0.22, "Nb2": 0.16}, "mean_basin_volumes_Å3": {"Ta": 18.8, "Nb": 17.6, "Sn": 22.6}}, "ground_state": {"method": "r²SCAN", "program": "our DFT code", "energy_above_hull_meV_per_atom": 118, "magnetic_order": "none"}, "run_times": {"this_property": ["Our DFT code, r²SCAN single point with Bader charges (6 atoms, 784 k-points): 53 s on 4 vCPUs (Intel Xeon)."]}}